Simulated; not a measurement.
{"material": "amorphous Ta₂O₅", "defect": "P in place of Ta", "method": "These results are calculated by density functional theory, in the hybrid HSE06 unless a key names another functional. The film is modelled by 6 periodic cells, with no surface, which were chosen from 8 for a low energy and a wide gap. First the learned potential PET-MAD-S 1.6 quenched them from the melt at about 70 K/ps, with springs to keep hot anions from pairing. r²SCAN then aged each by keeping whichever of over 100 local disturbances lowered it, and r²SCAN+rVV10 relaxed it to zero stress. Plain r²SCAN then relaxed its atoms once more. Each site is a random Ta atom of a cell. The film only relaxes about the defect, and isn't melted or annealed with it, so an impurity that was there during growth may be bonded otherwise. Our plane-wave PAW DFT code relaxed each charge at fixed volume and spin, first in r²SCAN (500 eV) from distorted starts and from the neighbouring charges' structures, and then in HSE06 (450 eV) from the best of those, at Γ. Spin–orbit coupling and zero-point motion are left out. Charged cells have Kumagai and Oba's correction, and vertical levels that of Gake et al., both in our own code, with the film's dielectric constants from perturbation theory in r²SCAN, at Γ in one to three of its cells.", "known_error": "In our tests, mostly on vacancies, H and main-group guests in oxides and nitrides, a site's thermodynamic level in HSE06 moved by 0.05 eV in VASP at the same structures (root mean square), by 0.2 in a cell four times as large, and by 0.2 with 60% more starts, which moved a mean of six sites by 0.1. Most hardly moved, and a few by 1 eV or more. Those starts moved HSE06's vertical levels by 0.4 eV, and formation energies in both HSE06 and r²SCAN by 0.2, apart from two sites in Si₃N₄. Where we compared them, HSE06's gaps of such cells lay from about 1.5 eV under measured ones (SiO₂ and AlN) to about 1 over (Nb₂O₅), so whether a level near an edge is in a real film's gap isn't settled.", "check_against_measurements": "In HSE06, eleven vertical levels in amorphous oxides were 0.9 eV from measured absorption, photoemission and detrapping energies (root mean square), which misses our bar of 0.6, though an absorption also has the attraction that these leave out. The error in a change was 1.2 eV, against 2.1 for predicting none. HSE06's thermodynamic levels in two silicate glasses failed against redox potentials in melts: under 80% of pairs were in order, and changes were worse than predicting none. A melt compensates each charge and these cells don't, and the errors follow the defect's charge, by about 1 eV for each unit.", "definitions": "A level is the Fermi level at which two relaxed charges are equal in energy, whatever barrier lies between them. A vertical level keeps the atoms of its first charge, and has no attraction between electron and hole. Each method's edges are its own highest filled and lowest empty levels of the same cell with nothing added. They can be tail states, and they and the film's own traps can lie on the miscoordinated atoms that a fast quench leaves. U is the level at which a charge gains an electron less that at which it loses one. It is given only at sites where every carrier is on or beside the defect, and the spin on the P changes in both steps with no bond between anions made or broken, so its mean needn't be the difference of the mean levels. A carrier counts as spread if under about half of it lies in a sphere of 15 atoms' volume. So small a cell can't hold a shallow, hydrogen-like state. A state with no unpaired electron is spin-restricted. Each method has its own state of each charge, which is the lowest that it found, except that one with a spread carrier has to be 0.7 eV lower to count, and one with a carrier trapped elsewhere 0.5 eV. Charges that weren't tried can be lower, as the film itself can trap further carriers. A bond is any contact within 0.45 Å of the covalent radii's sum that no third atom bridges at over 80°. Formation energies have the Fermi level at the method's own valence edge, and exchange atoms with black P and bcc Ta. They leave out what the glass itself gained, where undoing the defect shows a gain. If the P held all the change, its formal valence would be the charge plus 5. An atom's spin or share is that in its Voronoi cell.", "charges_tried": ["+1", "0", "−1", "−2"], "site": "2 of 6", "place_angstrom": [8.68, 1.03, 3.46], "bonds_of_the_Ta_that_was_there_in_r2scan": "O at 1.86, O at 1.94, O at 1.98, O at 1.98, O at 2.00, O at 2.11 Å", "the_host_cells_atoms_by_number_of_bonds_in_r2scan": {"O": {"2": 39, "3": 36}, "Ta": {"5": 3, "6": 19, "7": 7, "8": 1}}, "structure_before_relaxing_made_from_the_r2scan_host": {"lattice_angstrom": [[10.972, 0.326, 0.178], [0.326, 10.692, 0.306], [0.178, 0.302, 11.403]], "positions_angstrom": {"O1": [9.12, 1.11, 5.41], "O2": [6.64, 9.66, 9.04], "O3": [6.94, 6.23, 7.43], "O4": [2.41, 11.3, 6.2], "O5": [-0.69, 6.85, 5.86], "O6": [0.71, 10.57, 8.87], "O7": [4.7, 2.61, 10.35], "O8": [5.0, 7.22, 8.99], "O9": [5.05, 10.96, 4.93], "O10": [4.13, 5.21, 5.41], "O11": [1.78, 2.2, 9.85], "O12": [7.24, 2.14, 0.61], "O13": [6.12, 8.64, 3.87], "O14": [2.3, 6.56, 7.61], "O15": [3.1, 6.68, 10.69], "O16": [1.21, -0.17, 0.06], "O17": [9.2, 5.9, 4.28], "O18": [11.85, 8.94, 10.78], "O19": [10.72, 2.73, 11.84], "O20": [6.11, 3.66, 3.48], "O21": [3.36, 7.73, 4.37], "O22": [10.75, 1.38, 3.61], "O23": [0.74, 7.41, 3.54], "O24": [1.09, 4.45, 0.43], "O25": [10.9, 8.22, 8.24], "O26": [6.83, 5.93, 4.72], "O27": [7.34, 10.65, 6.46], "O28": [9.76, 2.86, 9.66], "O29": [2.49, 4.42, 9.53], "O30": [5.36, 8.13, 11.57], "O31": [5.08, 6.54, 2.51], "O32": [4.83, 9.87, 7.11], "O33": [9.37, 0.71, 1.64], "O34": [8.5, 4.32, 6.14], "O35": [7.92, 8.31, 6.05], "O36": [9.06, 9.84, 4.25], "O37": [0.17, 4.16, 8.31], "O38": [1.68, 2.04, 1.8], "O39": [10.62, 2.53, 6.91], "O40": [9.73, 5.13, 11.0], "O41": [7.64, 4.14, 8.94], "O42": [5.32, 7.67, 6.09], "O43": [-1.21, 10.54, 10.7], "O44": [2.3, 7.06, 1.43], "O45": [9.37, 5.84, 7.84], "O46": [1.03, 5.11, 5.94], "O47": [9.27, 8.24, 10.52], "O48": [0.05, 4.51, 2.79], "O49": [8.17, 2.11, 7.61], "O50": [3.13, 0.96, 8.37], "O51": [4.05, 9.06, 2.14], "O52": [7.53, 6.54, 10.31], "O53": [1.52, 9.93, 2.88], "O54": [2.13, 5.14, 3.78], "O55": [3.35, 3.11, 3.4], "O56": [2.87, 3.1, 7.06], "O57": [10.34, 6.9, 1.13], "O58": [4.72, 1.64, 1.7], "O59": [1.23, 2.74, 4.7], "O60": [5.44, 5.37, 10.97], "O61": [3.26, 9.29, 9.56], "O62": [6.61, 10.23, 1.36], "O63": [3.38, 4.55, 1.39], "O64": [5.05, 10.72, 10.9], "O65": [4.38, 2.5, 5.35], "O66": [4.72, 4.62, 8.47], "O67": [7.19, 1.25, 9.94], "O68": [7.52, 7.62, 1.45], "O69": [7.94, 5.13, 1.75], "O70": [11.21, 10.17, 6.13], "O71": [0.66, 6.06, 9.71], "O72": [6.82, 1.14, 3.43], "O73": [8.72, 3.01, 3.49], "O74": [9.09, 10.19, 8.16], "O75": [5.35, 1.66, 7.69], "Ta76": [2.46, 8.34, 2.86], "Ta77": [4.45, 6.31, 12.17], "Ta78": [7.82, 4.61, 3.48], "Ta79": [5.12, 9.08, 9.89], "Ta80": [0.24, 5.82, 4.24], "Ta81": [0.33, 6.09, 7.58], "Ta82": [2.77, 3.79, 5.21], "Ta83": [5.98, 8.61, 1.94], "Ta84": [0.95, 6.64, -0.04], "Ta85": [8.39, 6.34, 6.15], "Ta86": [1.78, 3.88, 2.24], "Ta87": [0.42, 0.71, 1.55], "Ta88": [5.6, 1.16, 0.05], "Ta89": [11.29, 4.23, 10.46], "Ta90": [8.83, 1.56, -0.27], "Ta91": [9.37, 9.85, 6.15], "Ta92": [8.78, 6.74, 11.74], "Ta93": [0.26, 1.14, 5.36], "Ta94": [10.26, 9.46, 9.58], "Ta95": [5.11, 2.06, 3.51], "Ta96": [3.45, 2.87, 8.94], "Ta97": [7.32, 11.47, 8.37], "Ta98": [3.45, 6.04, 8.92], "Ta99": [6.5, 5.53, 9.11], "Ta100": [6.09, 9.38, 5.7], "Ta101": [3.84, 0.93, 6.44], "Ta102": [4.97, 6.63, 4.59], "Ta103": [2.15, 10.82, 9.91], "Ta104": [9.28, 3.69, 7.79], "P105": [8.68, 1.03, 3.46]}}, "gap_in_hse06_ev": 4.84, "gap_in_r2scan_ev": 3.73, "levels": [{"charges": "+1/0", "above_valence_edge_in_hse06_ev": 0.84, "below_conduction_edge_in_hse06_ev": 4.0, "above_valence_edge_in_r2scan_ev": 0.24, "notes_on_hse06": ["Here the spin changes on the atoms beside the P, and hardly on the P itself."]}, {"charges": "0/−1", "above_valence_edge_in_hse06_ev": 4.88, "below_conduction_edge_in_hse06_ev": -0.03, "above_valence_edge_in_r2scan_ev": 4.06, "notes_on_hse06": ["Here it lies above the conduction edge, so charge −1 is at best metastable."]}, {"charges": "−1/−2", "above_valence_edge_in_hse06_ev": 3.17, "below_conduction_edge_in_hse06_ev": 1.67, "above_valence_edge_in_r2scan_ev": 2.48}, {"charges": "0/−2", "above_valence_edge_in_hse06_ev": 4.02, "below_conduction_edge_in_hse06_ev": 0.82, "above_valence_edge_in_r2scan_ev": 3.27}], "vertical_levels": [{"from_charge": "+1", "to_charge": "0", "above_valence_edge_in_hse06_ev": 2.96, "below_conduction_edge_in_hse06_ev": 1.89}, {"from_charge": "−1", "to_charge": "0", "above_valence_edge_in_hse06_ev": 1.3, "below_conduction_edge_in_hse06_ev": 3.54}, {"from_charge": "−1", "to_charge": "−2", "above_valence_edge_in_hse06_ev": 4.68, "below_conduction_edge_in_hse06_ev": 0.16}, {"from_charge": "−2", "to_charge": "−1", "above_valence_edge_in_hse06_ev": 1.65, "below_conduction_edge_in_hse06_ev": 3.2}], "u_by_charge_in_hse06_ev": {"−1": -1.71}, "states_in_hse06": [{"charge": "+1", "unpaired_electrons": 1, "carriers": "on or beside the defect", "lowest_of_the_charges_tried_at_fermi_levels": "below 0.84 eV", "formation_energy_in_r2scan_ev": 3.61, "correction_included_in_hse06_ev": -0.1, "bonds_of_the_added_P": "O at 1.51, O at 1.55, O at 1.55, O at 1.57 Å", "atoms_with_most_spin": [{"atom": "O1", "spin": 0.76, "from_the_added_atom_angstrom": 2.7, "bonds": "Ta at 2.03, Ta at 2.10 Å"}, {"atom": "O36", "spin": 0.14, "from_the_added_atom_angstrom": 1.5, "bonds": "P at 1.55, Ta at 2.06 Å"}], "other_minima": [{"uncorrected_energy_over_this_in_hse06_ev": -0.12, "unpaired_electrons": 1, "carriers": "some trapped elsewhere in the film"}], "unpaired_electrons_tried_in_either_method": [1], "starts": {"HSE06": 3, "r²SCAN": 14}, "largest_force_ev_per_angstrom": 0.033, "relaxed_positions_of_atoms_that_moved_over_0.15_angstrom": {"O1": [9.23, 1.28, 5.67], "O3": [7.07, 6.4, 7.45], "O20": [6.23, 3.53, 3.64], "O22": [10.92, 1.41, 3.67], "O25": [10.8, 8.14, 8.34], "O33": [9.12, 0.82, 1.8], "O35": [8.1, 8.42, 5.83], "O36": [9.07, 10.61, 4.32], "O40": [9.7, 5.02, 11.12], "O42": [5.46, 7.71, 6.02], "O45": [9.41, 5.73, 7.74], "O52": [7.58, 6.42, 10.39], "O53": [1.44, 9.84, 2.78], "O69": [8.06, 5.03, 2.01], "O72": [6.84, 1.04, 3.07], "O73": [8.67, 2.59, 3.51], "Ta78": [7.95, 4.43, 3.71], "Ta91": [9.37, 9.97, 6.26], "Ta92": [8.76, 6.66, 11.87], "P105": [8.35, 1.12, 3.13]}}, {"charge": "0", "unpaired_electrons": 0, "lowest_of_the_charges_tried_at_fermi_levels": "above 0.84 eV and below 4.02 eV", "formation_energy_in_r2scan_ev": 3.85, "bonds_of_the_added_P": "O at 1.53, O at 1.53, O at 1.54, O at 1.54 Å", "unpaired_electrons_tried_in_either_method": [0], "starts": {"HSE06": 1, "r²SCAN": 11}, "largest_force_ev_per_angstrom": 0.042, "relaxed_positions_of_atoms_that_moved_over_0.15_angstrom": {"O1": [9.13, 1.02, 4.88], "O4": [2.55, 11.43, 6.14], "O5": [-1.03, 7.33, 6.26], "O6": [0.68, 10.64, 9.11], "O9": [5.21, 11.01, 4.9], "O17": [9.34, 5.91, 4.42], "O18": [11.85, 8.9, 11.01], "O19": [10.62, 2.63, 11.91], "O22": [11.37, 1.61, 3.7], "O23": [0.75, 7.25, 3.52], "O25": [11.04, 8.34, 8.54], "O27": [7.49, 10.55, 6.43], "O33": [9.33, 0.88, 2.29], "O35": [7.68, 8.26, 5.97], "O36": [9.32, 9.29, 4.22], "O38": [1.8, 1.96, 1.56], "O39": [10.49, 2.53, 6.81], "O43": [-1.17, 10.57, 11.07], "O46": [0.73, 5.51, 5.96], "O47": [9.27, 8.26, 10.72], "O48": [0.17, 4.26, 2.75], "O53": [1.28, 9.76, 2.81], "O54": [2.27, 5.0, 3.73], "O55": [3.39, 2.84, 3.4], "O56": [3.11, 3.07, 7.06], "O57": [10.36, 6.76, 1.23], "O58": [4.87, 1.63, 1.71], "O59": [1.27, 3.07, 5.07], "O63": [3.51, 4.44, 1.39], "O65": [4.61, 2.52, 5.35], "O69": [8.03, 5.2, 1.98], "O70": [11.17, 10.34, 6.26], "O72": [7.1, 1.14, 3.43], "O74": [9.09, 10.18, 8.45], "O75": [5.47, 1.56, 7.67], "Ta78": [7.87, 4.65, 3.68], "Ta80": [0.35, 5.6, 4.12], "Ta81": [0.22, 6.27, 7.68], "Ta82": [2.98, 3.69, 5.14], "Ta86": [1.91, 3.73, 2.13], "Ta91": [9.37, 9.61, 5.9], "Ta94": [10.26, 9.53, 9.79], "Ta95": [5.27, 1.99, 3.5], "Ta97": [7.46, 11.37, 8.34], "Ta101": [3.98, 1.01, 6.5], "P105": [8.6, 1.46, 3.52]}}, {"charge": "−1", "unpaired_electrons": 1, "carriers": "on or beside the defect", "formation_energy_in_r2scan_ev": 7.91, "correction_included_in_hse06_ev": 0.25, "bonds_of_the_added_P": "O at 1.53, O at 1.55, O at 1.56 Å", "atoms_with_most_spin": [{"atom": "P105", "spin": 0.55}], "other_minima": [{"uncorrected_energy_over_this_in_hse06_ev": -0.3, "unpaired_electrons": 1, "carriers": "some trapped elsewhere in the film"}], "unpaired_electrons_tried_in_either_method": [1], "starts": {"HSE06": 3, "r²SCAN": 19}, "largest_force_ev_per_angstrom": 0.023, "relaxed_positions_of_atoms_that_moved_over_0.15_angstrom": {"O1": [8.92, 1.36, 5.24], "O2": [6.36, 9.72, 8.89], "O4": [2.24, 11.2, 6.15], "O5": [-0.55, 6.48, 5.89], "O6": [0.81, 10.47, 8.69], "O7": [4.64, 2.22, 10.39], "O8": [4.89, 7.08, 9.03], "O9": [5.18, 10.96, 4.09], "O11": [1.76, 2.04, 9.81], "O13": [6.01, 8.45, 3.51], "O14": [2.39, 6.44, 7.57], "O15": [3.16, 6.64, 10.84], "O20": [6.15, 3.84, 3.33], "O22": [10.65, 1.57, 3.56], "O25": [11.0, 8.14, 8.14], "O27": [7.2, 10.71, 6.54], "O29": [2.5, 4.21, 9.74], "O30": [5.33, 7.88, 11.58], "O31": [5.04, 6.31, 2.55], "O32": [4.8, 10.17, 6.51], "O33": [9.51, 0.57, 1.38], "O35": [8.42, 8.15, 6.46], "O36": [8.06, 9.73, 4.53], "O40": [9.8, 5.3, 10.84], "O42": [5.59, 7.98, 5.82], "O43": [-1.08, 10.56, 10.44], "O44": [2.09, 7.12, 1.48], "O46": [1.22, 4.99, 5.93], "O47": [9.33, 8.25, 10.32], "O51": [3.94, 8.98, 2.04], "O52": [7.44, 6.63, 10.18], "O57": [10.29, 7.01, 1.03], "O58": [4.85, 1.89, 1.59], "O60": [5.6, 5.15, 11.07], "O61": [3.38, 9.33, 9.75], "O62": [6.77, 10.47, 1.74], "O63": [3.29, 4.45, 1.28], "O64": [5.49, 10.27, 11.31], "O65": [4.31, 2.31, 5.3], "O66": [4.63, 4.54, 8.64], "O67": [7.2, 1.1, 9.96], "O68": [7.48, 7.86, 1.14], "O69": [7.94, 5.36, 1.64], "O70": [10.88, 10.28, 5.94], "O71": [1.02, 6.07, 9.63], "O72": [6.96, 1.57, 3.8], "O73": [8.76, 3.23, 3.51], "O75": [5.24, 1.77, 7.8], "Ta77": [4.58, 6.1, 12.2], "Ta78": [7.76, 4.84, 3.36], "Ta79": [5.14, 8.85, 9.9], "Ta83": [5.9, 8.82, 1.63], "Ta88": [5.81, 1.07, 0.13], "Ta90": [8.95, 1.47, -0.25], "Ta91": [9.05, 9.92, 6.15], "Ta92": [8.74, 6.9, 11.56], "Ta94": [10.34, 9.46, 9.35], "Ta95": [5.1, 2.2, 3.39], "Ta96": [3.5, 2.73, 9.01], "Ta98": [3.25, 5.9, 9.08], "Ta100": [6.16, 9.7, 5.09], "Ta101": [3.57, 0.99, 6.53], "Ta102": [5.01, 6.75, 4.52], "P105": [8.48, 1.72, 3.8]}}, {"charge": "−2", "unpaired_electrons": 0, "carriers": "on or beside the defect", "lowest_of_the_charges_tried_at_fermi_levels": "above 4.02 eV", "formation_energy_in_r2scan_ev": 10.39, "correction_included_in_hse06_ev": 0.66, "bonds_of_the_added_P": "O at 1.59, O at 1.64, O at 1.65 Å", "unpaired_electrons_tried_in_either_method": [0, 2], "starts": {"HSE06": 1, "r²SCAN": 31}, "largest_force_ev_per_angstrom": 0.02, "relaxed_positions_of_atoms_that_moved_over_0.15_angstrom": {"O1": [8.95, 1.28, 5.19], "O2": [6.34, 9.72, 8.88], "O4": [2.17, 11.18, 6.17], "O5": [-0.56, 6.51, 5.89], "O6": [0.8, 10.49, 8.71], "O7": [4.64, 2.21, 10.42], "O8": [4.9, 7.07, 9.03], "O9": [5.17, 10.95, 4.04], "O11": [1.75, 2.04, 9.8], "O12": [7.4, 2.13, 0.54], "O13": [6.02, 8.44, 3.53], "O14": [2.4, 6.43, 7.57], "O15": [3.18, 6.64, 10.85], "O20": [6.1, 3.89, 3.16], "O22": [10.8, 1.61, 3.54], "O25": [11.03, 8.16, 8.14], "O27": [7.17, 10.67, 6.57], "O29": [2.51, 4.21, 9.75], "O30": [5.35, 7.87, 11.57], "O31": [5.04, 6.34, 2.55], "O32": [4.75, 10.21, 6.48], "O33": [9.62, 0.5, 1.32], "O35": [8.39, 8.16, 6.41], "O36": [8.01, 9.79, 4.52], "O40": [9.83, 5.31, 10.81], "O42": [5.57, 7.99, 5.82], "O43": [-1.12, 10.55, 10.42], "O44": [2.09, 7.1, 1.48], "O46": [1.2, 5.02, 5.93], "O47": [9.35, 8.24, 10.31], "O50": [3.13, 0.8, 8.43], "O51": [3.95, 8.96, 2.04], "O52": [7.45, 6.63, 10.19], "O57": [10.3, 7.02, 1.03], "O58": [4.9, 1.88, 1.6], "O60": [5.62, 5.14, 11.08], "O61": [3.37, 9.31, 9.73], "O62": [6.79, 10.44, 1.74], "O63": [3.3, 4.46, 1.29], "O64": [5.48, 10.26, 11.32], "O65": [4.22, 2.29, 5.3], "O66": [4.64, 4.54, 8.66], "O67": [7.15, 1.09, 9.94], "O68": [7.49, 7.83, 1.15], "O69": [8.03, 5.32, 1.61], "O70": [10.89, 10.24, 5.95], "O71": [1.05, 6.09, 9.62], "O72": [6.78, 1.79, 4.29], "O73": [8.67, 3.22, 3.64], "O75": [5.22, 1.79, 7.81], "Ta77": [4.6, 6.1, 12.21], "Ta78": [7.76, 4.8, 3.34], "Ta79": [5.14, 8.85, 9.91], "Ta83": [5.91, 8.79, 1.64], "Ta88": [5.82, 1.05, 0.13], "Ta90": [9.0, 1.46, -0.23], "Ta91": [9.04, 9.95, 6.12], "Ta92": [8.76, 6.88, 11.57], "Ta93": [0.11, 1.15, 5.23], "Ta94": [10.33, 9.47, 9.34], "Ta95": [5.08, 2.23, 3.42], "Ta96": [3.51, 2.72, 9.02], "Ta97": [7.16, 11.55, 8.34], "Ta98": [3.26, 5.9, 9.08], "Ta100": [6.13, 9.72, 5.09], "Ta101": [3.49, 1.0, 6.53], "P105": [8.26, 1.63, 3.74]}}]}